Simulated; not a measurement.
{"formula": "La3Mg2Zn9", "space_group": "Immm", "property": "Bader charges", "method": {"name": "r²SCAN, with Bader's analysis of the density", "program": "our DFT code", "known_error": "In our tests on over 100 crystals, our DFT code's and VASP's mean charges of an element differed by 0.01 e in the median, and by about 0.3 e at most, in perchlorates, where our DFT code's match a calculation with all the electrons."}, "notes": ["Sites are numbered by element in the order of the structure's list, and are given only where an element's atoms differ by 0.05 e or more.", "A Bader charge is not an oxidation state: in a salt it's usually smaller, and in an alloy it also counts how the atoms share the space.", "Our own script averages the atoms' charges, and gives any maximum of the density on a bond between two like atoms of a non-metal or metalloid to those atoms.", "Electrons between the atoms, as in an electride, count as an atom's unless the density has a maximum there."], "values": {"mean_charges_e": {"La": 1.34, "Mg": 1.44, "Zn": -0.77}, "charges_of_unlike_sites_e": {"Zn1": -1.29, "Zn2": -0.65, "Zn3": -0.75}, "mean_basin_volumes_Å3": {"La": 23.5, "Mg": 7.4, "Zn": 22.1}}, "structure": {"cell": {"a": 4.552, "b": 8.979, "c": 13.906}, "sites": [["La", "2a", 0, 0, 0], ["La", "4i", 0, 0, 0.2914], ["Mg", "4h", 0, 0.1845, 0.5], ["Zn", "2d", 0.5, 0, 0.5], ["Zn", "8l", 0, 0.2805, 0.1397], ["Zn", "8l", 0, 0.3592, 0.3386]], "relaxed_in": "r²SCAN", "starting_structure": "a calculated one from the Alexandria database"}, "ground_state": {"method": "r²SCAN", "program": "our DFT code", "energy_above_hull_meV_per_atom": 4, "magnetic_order": "none"}, "run_times": {"this_property": ["Our DFT code, r²SCAN single point with Bader charges (14 atoms, 324 k-points, spin-polarised): 73 s on 16 vCPUs (AMD EPYC)."]}}